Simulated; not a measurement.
{"material": "amorphous Sn₅₄In₄₆ oxide", "family": "amorphous oxide semiconductors", "design": {"base": "In", "second": "Sn", "second_percent": 54, "third": null, "third_percent": 0, "fourth": null, "fourth_percent": 0}, "nominal_atomic_percent": {"In": 16.61, "O": 63.9, "Sn": 19.49}, "method": "One cell of this glass, which learned potentials quenched from the melt and DFT then relaxed. One cell's values scatter about the glass's. Springs kept the hot anions from pairing. So fast a quench leaves more disorder than a real glass has, and the composition may really crystallise or unmix. VASP then calculated the cells in r²SCAN+rVV10 at one k-point, without spin. A cell counts as relaxed if no force is over 0.15 eV/Å. A learned potential proposes how the ions follow a strain or a field, and directions in which it slides are pinned. That can leave one cell's modulus a fifth too high. The moduli are Voigt's averages, an upper bound. Neighbours are counted within 1.32 times the cation's usual distance to its three nearest anions, and their means are over the cations. The mean bond length averages each kind of bond's median. The formation energy is from the elements' crystals and molecules, whose runs had their own cutoff and k-meshes, with no correction. The electrons' responses are plain r²SCAN's. ε∞ is from our DFT code, by perturbation theory on a 3×3×3 mesh, with the cells as VASP had relaxed them. The ions' part of κ is VASP's, with Born charges from a finite field at one k-point. The spectrum is VASP's, of independent electrons on a 3×3×3 mesh, with the empty bands raised by HSE06's shift. Tauc's line is fitted where α is 30,000 to 200,000 per cm, and no gap is given where it ends well below the cells' lowest transitions. The index is at 633 nm, from our DFT code's ε∞, with that spectrum's dispersion.", "check_against_measurements": {"summary": "Against measurements on dense films and bulk glasses of oxides and oxynitrides, this method's mean error, and its root-mean-square error in a change, were: density 1% low and 5% (45 cases); Young's modulus 18% low and 21% (29 cases); index 1% high and 3% (34 cases); dielectric constant κ 3% low and 37% (76 cases); Tauc gap 13% low and 23% (31 cases, and 1 with no value). Over amorphous materials of all sorts, they were 1% high and 2% for 50 bond lengths, and 1% high and 13% for 53 coordination numbers. No formation energy or thermal conductivity was compared. Those cases had ε∞ from VASP's finite field at one k-point, so the index and κ with our DFT code's ε∞ haven't been compared with measurements.", "properties": {"density": {"bar": "met", "least_change_taken_as_resolved": "12%"}, "Young's modulus": {"bar": "missed, with an error in a change of 21% (23% among films), against a bar of 11% and 64% for predicting no change", "least_change_taken_as_resolved": "26%"}, "refractive index": {"bar": "missed, with an error in a change of 4.1% among films, against a bar of 3.5% and 19% for predicting no change", "least_change_taken_as_resolved": "7%"}, "dielectric constant κ": {"bar": "missed, with an error in a change of 37% (45% among films), against a bar of 15% and 90% for predicting no change", "least_change_taken_as_resolved": "57%"}, "mean bond length": {"bar": "missed, with an error in a change of 2.7% among films, against a bar of 2% and 22% for predicting no change", "least_change_taken_as_resolved": "4%"}, "mean coordination number": {"bar": "missed, with an error in a change of 13% (15% among films), against a bar of 10% and 69% for predicting no change", "least_change_taken_as_resolved": "17%"}}}, "atoms_in_the_cell": {"In": 16, "O": 62, "Sn": 19}, "density_g_per_cm3": 6.751, "youngs_modulus_gpa": 121.663, "mean_coordination": 5.771, "mean_bond_length_angstrom": 2.11, "formation_energy_ev_per_atom": -1.78, "static_dielectric_constant": 15.818, "refractive_index": 2.176, "bulk_modulus_gpa": 123.322, "shear_modulus_gpa": 45.547, "electronic_dielectric_constant": 4.424, "hse06_gap_between_levels_at_gamma_ev": 1.947, "failures": [], "structure_from_the_learned_potential": {"cubic_cell_side_angstrom": 10.784, "positions_angstrom": {"In": [[9.235, 4.441, 10.161], [8.094, 7.139, 8.333], [5.941, 8.225, 10.72], [0.611, 4.352, 2.882], [1.684, 7.31, 4.9], [10.337, 1.97, 5.281], [6.748, 4.746, 1.702], [9.315, 7.166, 3.715], [7.248, 1.39, 10.677], [6.465, 10.327, 7.988], [4.117, 7.492, 8.036], [4.56, 5.086, 4.89], [3.616, 6.755, 1.911], [6.713, 1.513, 5.285], [2.48, 9.306, 0.216], [9.275, 9.542, 6.09]], "O": [[1.375, 4.23, 8.037], [8.006, 5.519, 3.127], [1.275, 10.698, 1.543], [9.374, 0.603, 0.907], [5.013, 3.368, 0.062], [0.556, 3.86, 5.053], [5.605, 10.748, 6.096], [8.32, 10.618, 9.298], [2.939, 2.137, 8.339], [4.574, 1.222, 1.204], [3.483, 5.104, 9.38], [2.61, 7.765, 9.467], [0.926, 6.602, 6.736], [10.718, 0.478, 6.858], [9.77, 8.365, 7.788], [10.53, 2.516, 2.23], [1.801, 9.221, 7.376], [9.199, 5.761, 5.584], [5.304, 6.345, 0.766], [6.198, 3.515, 5.32], [3.516, 3.422, 5.655], [9.602, 0.249, 3.905], [0.172, 3.355, 10.403], [2.901, 0.624, 6.22], [0.087, 8.755, 10.339], [8.073, 8.601, 4.505], [0.305, 0.856, 9.387], [4.161, 0.741, 3.828], [9.257, 5.424, 8.296], [1.13, 1.034, 4.284], [9.718, 8.453, 1.909], [5.29, 9.105, 3.804], [5.153, 9.097, 9.033], [2.411, 4.97, 1.232], [1.871, 7.835, 1.548], [4.37, 9.013, 1.251], [7.599, 2.753, 1.454], [2.366, 9.199, 4.103], [5.021, 4.338, 2.811], [2.443, 2.478, 0.241], [6.921, 10.118, 0.878], [8.548, 2.744, 4.381], [0.512, 6.218, 9.866], [8.445, 2.577, 9.47], [8.115, 0.598, 6.71], [6.894, 0.778, 3.309], [6.33, 6.175, 5.202], [10.697, 8.673, 4.7], [6.004, 6.61, 8.703], [3.712, 5.823, 6.739], [0.443, 6.371, 3.381], [3.301, 6.405, 3.902], [9.686, 2.999, 7.006], [7.291, 8.59, 7.012], [2.871, 10.765, 9.654], [10.062, 5.344, 1.246], [5.811, 1.092, 9.249], [7.32, 5.021, 10.54], [4.453, 8.306, 6.124], [8.01, 7.882, 10.339], [2.428, 3.132, 3.087], [5.306, 3.649, 8.071]], "Sn": [[4.049, 1.589, 9.948], [9.396, 1.358, 8.237], [6.321, 8.156, 5.282], [7.741, 4.639, 4.909], [0.618, 10.091, 3.396], [3.76, 3.276, 1.655], [5.42, 10.526, 2.326], [3.385, 4.009, 7.565], [1.781, 0.362, 7.927], [8.69, 1.585, 2.662], [3.902, 9.982, 5.183], [0.808, 7.829, 8.449], [1.705, 4.58, 10.095], [10.617, 4.843, 6.809], [5.559, 4.88, 9.581], [2.788, 1.96, 4.642], [9.004, 9.512, 0.159], [0.138, 7.101, 0.935], [0.515, 1.568, 0.548]]}}, "structure_relaxed_by_dft": {"cubic_cell_side_angstrom": 10.774, "positions_angstrom": {"In": [[9.229, 4.444, 10.151], [8.083, 7.127, 8.319], [5.932, 8.222, 10.707], [0.612, 4.347, 2.892], [1.7, 7.295, 4.91], [10.326, 1.958, 5.276], [6.748, 4.758, 1.696], [9.313, 7.16, 3.714], [7.227, 1.41, 10.676], [6.458, 10.311, 7.982], [4.098, 7.486, 8.03], [4.558, 5.072, 4.88], [3.612, 6.768, 1.916], [6.702, 1.505, 5.278], [2.474, 9.301, 0.218], [9.267, 9.534, 6.079]], "O": [[1.381, 4.223, 8.032], [7.983, 5.534, 3.136], [1.275, 10.692, 1.541], [9.367, 0.608, 0.911], [5.011, 3.368, 0.05], [0.572, 3.843, 5.056], [5.599, 10.726, 6.084], [8.314, 10.608, 9.285], [2.942, 2.134, 8.323], [4.579, 1.224, 1.198], [3.491, 5.11, 9.366], [2.599, 7.755, 9.47], [0.918, 6.595, 6.737], [10.712, 0.466, 6.854], [9.755, 8.359, 7.783], [10.521, 2.517, 2.235], [1.804, 9.205, 7.375], [9.197, 5.749, 5.581], [5.303, 6.344, 0.774], [6.182, 3.509, 5.311], [3.507, 3.41, 5.641], [9.586, 0.24, 3.907], [0.174, 3.36, 10.405], [2.895, 0.616, 6.211], [0.077, 8.751, 10.329], [8.06, 8.595, 4.493], [0.306, 0.861, 9.379], [4.157, 0.738, 3.813], [9.25, 5.417, 8.283], [1.125, 1.013, 4.273], [9.722, 8.473, 1.923], [5.288, 9.082, 3.785], [5.137, 9.092, 9.023], [2.421, 4.97, 1.227], [1.859, 7.835, 1.556], [4.361, 9.009, 1.249], [7.595, 2.765, 1.463], [2.365, 9.184, 4.091], [5.026, 4.323, 2.807], [2.443, 2.478, 0.239], [6.919, 10.107, 0.88], [8.545, 2.752, 4.377], [0.51, 6.205, 9.865], [8.438, 2.579, 9.465], [8.105, 0.605, 6.701], [6.89, 0.776, 3.302], [6.326, 6.167, 5.223], [10.693, 8.657, 4.71], [5.996, 6.608, 8.679], [3.689, 5.822, 6.716], [0.452, 6.359, 3.385], [3.306, 6.394, 3.895], [9.69, 2.99, 7.009], [7.281, 8.581, 7.003], [2.867, 10.754, 9.64], [10.021, 5.352, 1.257], [5.804, 1.086, 9.239], [7.313, 5.017, 10.52], [4.441, 8.294, 6.12], [8.002, 7.874, 10.331], [2.423, 3.122, 3.074], [5.318, 3.666, 8.039]], "Sn": [[4.044, 1.584, 9.935], [9.385, 1.357, 8.232], [6.311, 8.148, 5.277], [7.731, 4.635, 4.91], [0.607, 10.06, 3.384], [3.76, 3.277, 1.65], [5.416, 10.516, 2.32], [3.389, 4.005, 7.548], [1.78, 0.358, 7.918], [8.685, 1.584, 2.663], [3.895, 9.964, 5.169], [0.798, 7.818, 8.446], [1.713, 4.576, 10.083], [10.617, 4.829, 6.801], [5.556, 4.882, 9.565], [2.778, 1.949, 4.629], [8.989, 9.509, 0.16], [0.134, 7.096, 0.942], [0.514, 1.572, 0.549]]}}, "run_times": ["melt and quench on the learned potential PET-MAD-S 1.6, 6 runs (97 atoms): 2,220 to 4,503 s each on 16 vCPUs (AMD EPYC, Intel Xeon).", "r²SCAN response to a field in our DFT code, 4 runs (97 atoms): 26 to 31 s each on one H100."]}